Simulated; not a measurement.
{"property": "adsorption energy", "adsorbate": "Ru(EtCp)2", "adsorbate_name": "bis(ethylcyclopentadienyl)ruthenium", "adsorbate_formula": "C14H18Ru", "surface": "bare Ir(111)", "series": ["Adsorption of compounds of Ru on bare Ir(111), changing the ligands", "Adsorption of Ru(EtCp)2 on the close-packed faces of bare metals, changing the metal"], "definition": "The energy of the slab with one adsorbate, less those of the relaxed clean slab and the free adsorbate, so that a negative one means binding. It has no zero-point, thermal or spin–orbit term.", "method": "Plane-wave PAW DFT, with a dipole correction and Gaussian smearing of 0.2 eV, extrapolated to none. r²SCAN+rVV10 relaxed the slabs at a cutoff of 570 eV with a shifted 2×2 mesh, and their energies are single points with a shifted 3×3 mesh. rev-vdW-DF2 and vdW-DF2 each relaxed the lowest structure and its references again, with no search of its own (so a looser form may be lower in it) and with the slab scaled to its own lattice, at 510 eV (570 for vdW-DF2). The free adsorbate is in a box, at Γ with 0.01 eV of smearing, relaxed from a conformer that the learned potential OrbMol chose. The DFT code's cutoffs are the middle of a smooth edge, and its single points have its search for lower electronic states. The slab's runs have no spin, and that with the adsorbate was tested for a magnetic state.", "slab": "The slab was cut from the bulk crystal, with 4 atomic layers. The lowest 2 are held at the bulk's places. Its cell has 64 Ir, and one adsorbate on one side, which is 0.98 per nm².", "search": "The learned potential PET-MAD with D3 and another learned potential proposed poses from 240 starts and 48 further moves. DFT took a few steps in 18 trials, and went on to relax 7. The search was for the whole molecule, and didn't look for its reactions, whose products may lie much lower. One of DFT's starts was a structure from a separate study on the same slab. A further search with PET-MAD, from 80 more starts, let the molecule's ligands slip on its metal, and DFT's trials include its best whole poses. Starts were put in contact, so a barrier may lie between the gas and a structure here.", "known_errors": "Against 16 measured energies of NH₃ and small organic molecules on Cu, Ag, Au and Pt, r²SCAN+rVV10 failed our check. It missed them by 0.22 eV on average (31% of their mean), always binding too strongly, and changes between like cases by 0.22 eV (42%). The other methods' errors in the energies were 11% in rev-vdW-DF2, 34% in vdW-DF2 and 55% in RPBE (4 cases). None of those adsorbates had Ru. Against the RPA on its own structures, on Cu, Ru, Mo and TiN, r²SCAN+rVV10 bound molecules more strongly by 0.42 eV on average (44%, in 38 cases), and atoms and radicals by 0.45 eV (12%, in 17). rev-vdW-DF2 did so by 21% and 13%. In 70 random cases, two searches that were at least as thorough as this one differed by over 0.05 eV in five (by up to 1.2 eV, or about 50%), and in a sixth only one of them found a minimum with the molecule whole. So a lower structure is missed in a few per cent or more. In 25 cases, 1.3 to 2 times the area moved the energy by 0.02 eV on average (1%), and 0.19 at most. On ten metallic faces two more held layers moved CO's and O's energies by 0.06 eV on average (2%), and by 0.13 at most. ", "notes": ["A ligand has slipped or loosened, so that 6 of the molecule's 10 Ru–C bonds are still near a normal length."], "doubts": ["Some of these results are doubtful; see the notes after them."], "adsorption_energy_eV": {"r²SCAN+rVV10": -2.97, "rev-vdW-DF2": -2.52}, "lower_product_from_another_start": {"about": "So in r²SCAN+rVV10 the whole adsorbate is at best metastable. The barrier to this wasn't calculated and may be high, and other products may lie lower.", "binding": "It is split into C14H17Ru (bonded to the surface's Ir) and H (bonded to the surface's Ir). Within the adsorbate 4 Ru–C, 1 C–C and 1 C–H bonds opened.", "energy_from_the_same_zero_eV": {"r²SCAN+rVV10": -3.94, "rev-vdW-DF2": -3.35}}, "in_r²SCAN+rVV10": {"geometry": {"about": "A bond here is a distance within 0.4 Å of the sum of two covalent radii, or 0.3 Å with H.", "binding": "Its Ru is bonded to 3 Ir of the surface; 4 of its C are each bonded to 1 Ir of the surface. Within the adsorbate 4 Ru–C bonds opened.", "bonds_to_the_surface": {"adsorbate Ru (which had bonds to 10 C) to surface Ir": {"ang": [2.49, 2.73, 2.77], "bond_index_ICOBI": [0.57, 0.33, 0.31]}, "adsorbate C (which had bonds to 2 C, 1 H and 1 Ru) to surface Ir": {"ang": [2.1, 2.15, 2.19], "bond_index_ICOBI": [0.6, 0.57, 0.4]}, "adsorbate C (which had bonds to 3 C and 1 Ru) to surface Ir": {"ang": [2.22], "bond_index_ICOBI": [0.42]}}, "height_of_its_lowest_C_over_the_outermost_Ir_ang": 2.06, "its_most_changed_bonds_free_and_adsorbed_ang": {"Ru–C": [[2.18, 4.56], [2.178, 4.512], [2.188, 3.34], [2.181, 3.254]], "C–C": [[1.427, 1.519], [1.428, 1.519], [1.432, 1.509], [1.428, 1.478]], "C–H": [[1.08, 1.101], [1.079, 1.093], [1.094, 1.107], [1.079, 1.09]]}, "largest_move_in_the_slab_but_for_H_ang": {"Ir": 0.19}, "shortest_distance_to_its_periodic_images_ang": 2.48}, "parts_of_the_energy_eV": {"straining_the_slab": 0.36, "straining_the_adsorbate": 6.82, "between_its_periodic_images_without_the_slab": -0.1, "joining_the_two_in_those_shapes": -10.05}, "rVV10's_term_within_the_whole_eV": -1.56, "bader_charges_e": {"net_on_the_adsorbate's_atoms": 0.14, "at_its_closest_bonds_before_and_after": {"adsorbate Ru (which had bonds to 10 C)": [0.66, 0.6], "adsorbate C (which had bonds to 2 C, 1 H and 1 Ru)": [-0.11, -0.09], "adsorbate C (which had bonds to 3 C and 1 Ru)": [-0.1, -0.07], "surface Ir": [-0.07, -0.12]}}, "dipole_of_the_free_adsorbate_debye": 0.55, "work_function_clean_and_covered_eV": [5.63, 3.74], "d_band_centre_of_the_clean_site_from_the_fermi_level_eV": {"Ir": -2.32}, "other_relaxed_structures": [{"binding": "1 of its C is bonded to 1 Ir of the surface. Within the adsorbate 1 Ru–H bond formed.", "closest_bonds": ["adsorbate C (which had bonds to 2 C, 1 H and 1 Ru) to surface Ir, 2.08 Å"], "energy_from_the_same_zero_eV": -1.41}, {"binding": "Its H is near enough to the surface's Ir for a long or partial bond.", "closest_bonds": ["adsorbate H (which had bonds to 1 C) to surface Ir, 2.15 Å"], "energy_from_the_same_zero_eV": -1.32}], "structure": {"about": "In Å, from the slab's nearest atom, with z along the outward normal.", "cell_ang": [[10.844, 0.0, 0.0], [-5.422, 9.391, 0.0], [0.0, 0.0, 31.0]], "adsorbate": ["Ru -2.46 1.77 2.14", "C 2.05 1.85 2.13", "C 0.79 2.52 2.28", "C 0.63 3.87 2.93", "C 1.92 4.58 3.31", "C -0.26 1.47 2.55", "C 0.38 0.18 2.06", "C 1.88 0.38 2.04", "H 2.99 2.30 2.43", "H 0.02 4.53 2.29", "H 0.02 3.72 3.83", "H 2.48 4.02 4.06", "H 1.71 5.57 3.70", "H 2.58 4.72 2.43", "H -0.33 1.43 3.65", "H 0.03 -0.73 2.56", "H 2.49 -0.24 2.71", "C -2.62 2.13 4.27", "C -3.77 2.71 3.64", "C -4.20 4.14 3.65", "C -3.06 5.16 3.68", "C -4.52 1.63 3.06", "C -3.82 0.42 3.29", "C -2.65 0.72 4.05", "H -1.86 2.67 4.82", "H -4.83 4.32 2.77", "H -4.85 4.28 4.53", "H -3.46 6.17 3.67", "H -2.42 5.04 2.80", "H -2.44 5.05 4.57", "H -5.43 1.74 2.51", "H -4.11 -0.55 2.92", "H -1.92 0.00 4.37"], "nearest_atoms_of_the_slab": ["Ir 0.00 0.00 0.00", "Ir 2.70 0.01 0.08", "Ir 1.37 2.46 0.13", "Ir 0.00 4.78 -0.06", "Ir -1.35 2.39 0.01", "Ir 2.74 4.76 -0.05", "Ir -4.04 2.38 0.00", "Ir 4.11 2.41 -0.06", "Ir -2.73 0.02 0.01", "Ir -2.71 4.75 -0.03", "Ir -5.41 4.74 -0.04", "Ir -5.44 0.03 -0.04", "Ir 1.37 -2.34 -0.05", "Ir -1.35 -2.32 -0.05", "Ir -4.05 -2.29 -0.05", "Ir -1.34 7.09 -0.04"]}}, "as_the_other_functionals_relaxed_it": {"rev-vdW-DF2": {"lattice_longer_by_percent": 0.6, "bond_from_its_Ru_to_Ir_ang": 2.49}, "vdW-DF2": {"lattice_longer_by_percent": 4.0, "bond_from_its_Ru_to_Ir_ang": 2.54}}, "orbital_levels_from_the_vacuum_eV": {"about": "An empty level within 1.2 eV of the vacuum is left out.", "r²SCAN+rVV10": {"free_adsorbate": {"highest_filled": -4.68}}}, "notes_on_the_results": {"doubts": ["It counts as whole, but has 4 Ru–C bonds stretched by over 18%, and so has gone part of the way to a reaction."]}, "runs_below": "They are those on the slab with its adsorbate, and any that ran out of memory. The references' had like inputs, and are left out with their warnings. The first steps were stopped after six on purpose, which the DFT code can call a failure.", "run_times": ["run in the DFT code that needed more memory: 72 s on 8 vCPUs (AMD EPYC).", "relaxations with a learned potential, and not DFT (97 atoms): 29 s on one shared H100.", "search for poses with the learned potential PET-MAD-S 1.6.0 and D3, 2 runs (97 atoms): 922 to 1,277 s each on 16 vCPUs (AMD EPYC, Intel Xeon).", "r²SCAN+rVV10 first steps from several poses in the DFT code, 5 runs (97 atoms): 547 to 1,858 s each on 8 vCPUs (AMD EPYC, Intel Xeon).", "r²SCAN+rVV10 relaxation, 8 runs (97 atoms): 518 to 2,341 s each on 8 vCPUs (AMD EPYC, Intel Xeon).", "r²SCAN+rVV10 single point (97 atoms): 2,161 s on 16 vCPUs (AMD EPYC).", "r²SCAN+rVV10 single point, 3 runs (97 atoms): 504 to 1,615 s each on 8 vCPUs (AMD EPYC, Intel Xeon).", "rev-vdW-DF2 relaxation, 2 runs (97 atoms): 619 to 640 s each on 8 vCPUs (AMD EPYC).", "rev-vdW-DF2 single point, 2 runs (97 atoms): 63 to 100 s each on 16 vCPUs (AMD EPYC).", "vdW-DF2 relaxation, 2 runs (97 atoms): 916 to 952 s each on 8 vCPUs (AMD EPYC).", "vdW-DF2 single point, 2 runs (97 atoms): 92 to 285 s each on 16 vCPUs (AMD EPYC, Intel Xeon)."]}